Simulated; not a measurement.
{"formula": "TiMoN2", "space_group": "Pmmn", "property": "surface energy and work function", "of": {"face": "(0 1 0)", "termination": "half a plane of N, with TiMo at 1.35 Å beneath it as cut"}, "method": {"name": "r²SCAN on a slab", "program": "dft", "known_error": "In our r²SCAN tests, work functions were 0.2 eV too low on average and up to 0.7 (37 faces of 16 crystals), and five elements' mean surface energies within 21% of measurement; compounds' are untested."}, "notes": ["The surface stress is rough: in our test on one face of a metal, it went from 0.8 to 1.9 N/m with the mesh and the thickness.", "The cut leaves half of one plane on each side, and a face that ends in a whole plane can have very different values.", "The slab is bare and stoichiometric. A learned potential (PET-OMat) chose its cut and starting positions, from which r²SCAN relaxed it. A reconstruction may have been missed, and no other thickness was tried."], "values": {"surface_energy_J_per_m2": 3.17, "work_function_eV": 5.75, "tensile_surface_stress_averaged_over_directions_N_per_m": 0.4, "outer_atoms_move_out_from_slab_middle_A": {"N": -0.23}}, "structure": {"origin_choice": 2, "cell": {"a": 2.876, "b": 5.401, "c": 4.975}, "sites": [["Ti", "2a", 0.25, 0.25, 0.0799], ["Mo", "2b", 0.25, 0.75, 0.412], ["N", "4e", 0.25, 0.4997, 0.7498]], "relaxed_in": "r²SCAN", "starting_structure": "a calculated one from the Alexandria database", "slab": {"atoms": 24, "thickness_A": 16.2, "surface_cell": {"a": 2.88, "b": 4.97, "gamma": 90.0}}}, "ground_state": {"method": "r²SCAN", "program": "dft", "energy_above_hull_meV_per_atom": 51, "magnetic_order": "none"}, "notes_on_the_results": {"notes": ["The cut breaks 28.0 Ti–N (2.15 Å), 14.0 Mo–Mo (3.18 Å), 14.0 Mo–N (2.16 Å), 14.0 Ti–Mo (3.17 Å) and 14.0 Ti–Ti (3.16 Å) bonds per nm², for the two new faces together."]}, "run_times": {"this_property": ["The learned potential PET-OMat, first guess at the structure, which DFT may not use (8 atoms): 8 s on 4 vCPUs (Intel Xeon).", "The learned potential PET-OMat, screening and relaxations of candidate slabs, 3 runs (at most 112 atoms): from 41 s (1 face) to 1.8 min (13 faces) on 16 vCPUs (Intel Xeon), summing to 3.2 min.", "r²SCAN relaxation in a fixed cell (24 atoms, 91 k-points, cell with vacuum, 5 steps): 3 s on one H100 GPU.", "r²SCAN single point, 3 runs: from 23 s (8 atoms, 2,660 k-points) to 57 s (24 atoms, 190 k-points, cell with vacuum) on 4 vCPUs (Intel Xeon 6975P-C), summing to 1.8 min.", "r²SCAN relaxation in a fixed cell, 2 runs (24 atoms, cell with vacuum, 6 steps): 22 s (104 k-points) and 23 s (65 k-points) on 16 vCPUs (AMD EPYC).", "r²SCAN single point, 3 runs: from 9 s (8 atoms, 2,508 k-points) to 21 s (24 atoms, 152 k-points, cell with vacuum) on 16 vCPUs (AMD EPYC), summing to 50 s.", "Together these used 84 vCPU-minutes and 3 s of an H100.", "These runs were for 3 cuts of its faces together."]}}